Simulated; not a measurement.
{"formula": "Ba8AuP5", "space_group": "I-4", "property": "relaxed structure and formation energy", "method": {"name": "r²SCAN+rVV10", "program": "dft"}, "notes": ["A learned potential took the relaxation's first steps, and DFT finished it. No distortion of lower symmetry was looked for, except any that an order of spins or orbitals brings, so the crystal may be unstable against one.", "The values with spin–orbit coupling rest on a further run, with no atom moved. All the others leave it out.", "The hull is built from a list of measured and predicted phases of these elements, in the same method. Most of those were relaxed by a learned potential and then loosely by DFT, which in a few left the potential's cell as it was.", "In our tests the cohesive energies of 22 transition metals missed by 0.4 eV per atom on average, and a compound carries its elements' errors in proportion.", "A label such as Ba1 counts that element's sites, in the structure's order.", "The formation energy is relative to bcc Ba, fcc Au and black P (measured enthalpies usually start from red P or else from white P, which lies higher).", "Our list of phases has no other structure of this formula, so none was compared.", "The gap in r²SCAN+rVV10 is typically 20 to 30% too narrow, by our tests.", "With spin–orbit coupling a gap in r²SCAN+rVV10 is usually too narrow, so it needn't be nearer the real one than the gap without."], "values": {"formation_energy_eV_per_atom": -1.233, "energy_above_hull_meV_per_atom": 0, "cohesive_energy_eV_per_atom": 4.04, "band_gap_eV": 1.13, "gap_is_direct": false, "least_direct_gap_eV": 1.21, "density_g_per_cm3": 5.19, "volume_Å3_per_atom": 33.14, "magnetic_order": "none", "formation_energy_with_spin_orbit_eV_per_atom": -1.226, "band_gap_with_spin_orbit_eV": 0.93, "least_direct_gap_with_spin_orbit_eV": 1.03, "dimensions_of_bonding": 3, "is_polar": false, "nearest_neighbours_Å": {"Ba–P": 3.15, "Ba–Au": 3.39}, "neighbours": {"Ba1": "5 P at 3.15 to 3.67 Å and 1 Au at 3.61 Å", "Ba2": "5 P at 3.21 to 3.49 Å and 1 Au at 3.39 Å", "Au": "8 Ba (4 at 3.39 and 4 at 3.61 Å)", "P1": "8 Ba (4 at 3.18 and 4 at 3.49 Å)", "P2": "8 Ba at 3.15 to 3.67 Å"}, "shortest_distances_of_other_pairs_Å": {"Ba–Ba": 3.62}, "lowest_mixture_of_other_formulas": [{"formula": "Ba3P2", "space_group": "I-42d", "share_of_atoms": 0.893, "formation_energy_eV_per_atom": -1.259, "structure_is_from": "the Materials Project"}, {"formula": "BaAu2", "space_group": "P6/mmm", "share_of_atoms": 0.107, "formation_energy_eV_per_atom": -0.771, "structure_is_from": "the Materials Project"}], "energy_above_that_mixture_meV_per_atom": -27}, "structure": {"cell": {"a": 9.784, "c": 9.695}, "sites": [["Ba", "8g", 0.0666, 0.1879, 0.3138], ["Ba", "8g", 0.0791, 0.3327, 0.9425], ["Au", "2a", 0, 0, 0], ["P", "2c", 0, 0.5, 0.25], ["P", "8g", 0.1307, 0.2548, 0.6254]], "relaxed_in": "r²SCAN+rVV10", "before_relaxation": {"source": "a calculated one from the Alexandria database", "space_group": "I-4", "cell": {"a": 9.943, "c": 9.829}, "sites": [["Ba", "8g", 0.061, 0.1924, 0.3165], ["Ba", "8g", 0.078, 0.3304, 0.9377], ["Au", "2a", 0, 0, 0], ["P", "2c", 0, 0.5, 0.25], ["P", "8g", 0.1321, 0.257, 0.6238]]}}, "notes_on_the_results": {"notes": ["Through its 5 P, Ba1 shares faces with 2 Ba, edges with 8 Ba, and corners with 13 Ba (Ba–P–Ba 95 to 164°). Through its 5 P, Ba2 shares faces with 3 Ba, edges with 5 Ba, and corners with 16 Ba (Ba–P–Ba 93 to 164°). That count leaves out Au.", "The relaxed crystal is itself among the listed phases, one from Alexandria.", "No moments survive from a start with parallel spins.", "The band gap is indirect, from a point near k = (0.17, 0.5, 0) to the zone-boundary point k = (0.5, 0.5, 0.5). The least direct gap lies at a point near k = (0.5, 0.17, 0.5). Here k is in the reciprocal axes of the conventional cell."], "on_the_method": {"known_error": "On compounds with a large volume per atom in our tests, it missed measured formation enthalpies by 0.06 eV per atom and volumes by 1.7% on average. Its competing phases and elements may have used any of our builds. Put on one zero, their energies agreed within 0.13 meV per atom in nine of ten, but about one magnetic run in fifty ended in another state."}}, "run_times": {"relaxation_and_ground_state": ["The learned potential PET-MAD, first guess at the structure, which DFT may not use (14 atoms): 15 s on 4 vCPUs (AMD EPYC).", "r²SCAN+rVV10 single point, 2 runs (14 atoms): 10 s (16 k-points) and 19 s (3×3×3 k-mesh, spin-polarised) on 4 vCPUs (AMD EPYC).", "r²SCAN+rVV10 single point (14 atoms, 96 k-points): 9 s on 16 vCPUs (AMD EPYC).", "r²SCAN+rVV10 relaxation (14 atoms, 3×3×3 k-mesh, 5 steps): 14 s on 16 vCPUs (AMD EPYC).", "r²SCAN+rVV10 single point with band energies, 2 runs (14 atoms, 3×3×3 k-mesh): 12 s (bands at 35 k-points) and 15 s (bands at 50 k-points) on 16 vCPUs (AMD EPYC).", "r²SCAN+rVV10 single point with band energies (14 atoms, 3×3×3 k-mesh, bands at 15 k-points): 23 s on 4 vCPUs (AMD EPYC).", "r²SCAN+rVV10+SOC single point with band energies, 2 runs (14 atoms, 16 k-points): 17 s (bands at 9 k-points) and 27 s (with a search for the band edges over many further k-points) on 16 vCPUs (AMD EPYC).", "Together these used 30 vCPU-minutes."]}}